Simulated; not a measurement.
{"reaction": "[Be(NEtMe)2]2 → 2 Be(NEtMe)2", "what": "Splitting the dimer of bis(ethylmethylamido)beryllium, in the gas", "ligands": {"NEtMe": "ethylmethylamido"}, "about": "Each species is calculated as one uncharged molecule in vacuum, in its lowest form found, whatever its form in a real solid, liquid or vapour. Molecules are chosen to fill series, and some have never been made.", "series": ["Splitting the dimer of M(NEtMe)2, in the gas", "Splitting the dimer of BeZ2, in the gas"], "method": {"program": "The DFT code, in Gaussian basis sets, with all electrons and scalar relativity (X2C).", "structures": "Shapes, conformers and spins were searched with the learned potential OrbMol-v2. The lowest few of each spin were then relaxed in PBE0-D3(BJ), which also gave the harmonic vibrations. That used x2c-TZVPPall on C and H, and the energies' basis on other atoms.", "energies": "Single points on those structures, each with a search for lower electronic states, in x2c-TZVPPall (quadruple zeta from K on) with added diffuse functions, and with no counterpoise correction. Open shells are unrestricted, and so is a singlet where that lowers it. Each species has the spin that is lowest in ωB97M-V, which is the main method. ωB97M(2) is a double hybrid.", "thermal_terms": "An ideal gas at 1 bar, of rigid rotors with PBE0-D3(BJ)'s unscaled harmonic vibrations. The entropy of modes under about 100 cm⁻¹ is damped by Grimme's formula. Only one conformer counts, so entropies and free energies of floppy molecules are rough. All the methods share these terms, and the spin–orbit shift.", "charges_and_bond_orders": "Intrinsic charges and spin populations come from the DFT code's own form of intrinsic atomic orbitals, and bond orders are Wiberg–Mayer indices in similar orbitals.", "spin_orbit_coupling": "Only degenerate radicals' first-order lowering is counted, from their PBE0 orbitals, or for a free atom from the DFT code's built-in PBE atom."}, "check_against_measurements": "This reaction counts as unchecked, as the check had too few cases like it. On 20 measured enthalpies of splitting dimers (halides of Li, Na, K, Al, Ga, In, Sn and Fe, and Al2Me6), ωB97M-V is off by a mean of 5 kJ/mol (3.1%), and passes the marks that were set beforehand.", "check_of_the_search": "Of 139 random reactions that were searched again, with 2.5 times the effort and other random starts, 0 of 263 species and 2 of 32 saddles came out over 4 kJ/mol lower. The largest fall in a barrier was 41 kJ/mol (13%). The reaction enthalpies moved by a mean of 0.1 kJ/mol (0.04%). That leaves out 1 whose repeat hadn't ended.", "products_less_reactants": {"enthalpy_at_298_K_kJ_per_mol": {"ωB97M-V": 219.6, "PBE0-D3(BJ)": 224.9, "r²SCAN-D4": 215.3, "ωB97M(2)": 220.1}, "agreement": "The 4 values agree on its sign. They span 10 kJ/mol, or 4% of ωB97M-V's.", "its_parts_kJ_per_mol": {"ωB97M-V electronic energy": 229.7, "spin–orbit shift": 0.0, "PBE0-D3(BJ) zero-point energy": -13.6, "heating to 298 K": 3.5}, "PBE0-D3(BJ)_entropy_at_298_K_J_per_mol_K": 231, "ωB97M-V_Gibbs_energy_at_1_bar_kJ_per_mol": {"298 K": 151, "500 K": 104, "700 K": 58}, "D3(BJ)_dispersion's_part_of_PBE0's_value_kJ_per_mol": 49.8}, "ceilings_on_the_rate": {"method": "A rough ceiling, as no path was searched: the equilibrium constant, times the rate at which the two products would rejoin if every collision of hard spheres 5 Å across did so, and at most kT/h. A barrier to rejoining, a change of spin or the need to line up makes the real rate lower, perhaps by powers of ten. It's the forward rate alone, in the high-pressure limit, so a small molecule at a reactor's pressure can be far slower, and a surface far faster. The rates aren't checked against measurements, and an error of 10 kJ/mol changes one 8-fold at 300 °C. The methods share their entropies, whose error can be tenfold too, and isn't in the spread.", "200 °C": {"log10_of_the_rate_per_s": {"ωB97M-V": -2.8, "PBE0-D3(BJ)": -3.4, "r²SCAN-D4": -2.3, "ωB97M(2)": -2.8}, "spread_across_methods_in_powers_of_ten": 1.1, "in_ωB97M-V": {"set_by": "the products' parting", "ΔH_kJ_per_mol": 218, "log10_of_the_prefactor_of_exp(−ΔH/RT)_per_s": 21.3}}, "300 °C": {"log10_of_the_rate_per_s": {"ωB97M-V": 1.4, "PBE0-D3(BJ)": 0.9, "r²SCAN-D4": 1.8, "ωB97M(2)": 1.3}, "spread_across_methods_in_powers_of_ten": 0.9, "in_ωB97M-V": {"set_by": "the products' parting", "ΔH_kJ_per_mol": 217, "log10_of_the_prefactor_of_exp(−ΔH/RT)_per_s": 21.1}}, "400 °C": {"log10_of_the_rate_per_s": {"ωB97M-V": 4.3, "PBE0-D3(BJ)": 3.9, "r²SCAN-D4": 4.6, "ωB97M(2)": 4.3}, "spread_across_methods_in_powers_of_ten": 0.7, "in_ωB97M-V": {"set_by": "the products' parting", "ΔH_kJ_per_mol": 215, "log10_of_the_prefactor_of_exp(−ΔH/RT)_per_s": 21.0}}}, "species": [{"species": "[Be(NEtMe)2]2", "name": "bis(ethylmethylamido)beryllium dimer", "formula": "C12H32Be2N4", "spin": "singlet", "starts_relaxed": {"by the learned potential": 108, "by DFT, until clearly higher": 2}, "in_PBE0-D3(BJ)": {"bonds_to_the_centre": [{"ligand": "NEtMe", "count": 2, "distances_Å": {"Be–N": 1.532}, "bond_order": 0.48, "relaxed_force_constant_N_per_m": 389, "ligand's_intrinsic_charge_e": -0.8}, {"ligand": "NEtMe", "count": 2, "binds": "bridging", "distances_Å": {"Be–N": [1.697, 1.698]}, "sum_of_those_bonds'_orders": 0.56, "ligand's_intrinsic_charge_e": -0.75}], "angles_degrees": {"N–Be–N": [99, 130, 131]}, "distance_between_the_centres_Å": 2.202, "bond_order_between_the_centres": 0.0, "centre's_charge_e": {"intrinsic": 1.54, "Bader": 1.69}, "dipole_moment_D": 0.01, "highest_filled_level_eV": -5.6, "orbital_gap_eV": 5.36, "zero_point_energy_kJ_per_mol": 1183.5, "entropy_at_298_K_J_per_mol_K": 672, "strongest_harmonic_infrared_bands_[cm⁻¹,km/mol]": [[1095, 220], [1281, 184], [1386, 149], [2958, 448], [2995, 162]], "atoms_Å": "Be 0.000 0.000 0.000; C -0.300 0.204 -3.603; C -0.879 -0.539 -2.405; N 0.053 -0.762 -1.327; C 1.035 -1.768 -1.631; H -1.056 0.339 -4.381; H 0.536 -0.339 -4.046; H 0.062 1.190 -3.303; H -1.730 0.032 -2.020; H -1.292 -1.500 -2.752; H 0.566 -2.726 -1.906; H 1.703 -1.493 -2.459; H 1.669 -1.955 -0.762; C -0.281 -1.904 2.371; C 1.088 -1.315 2.109; N 1.021 -0.067 1.354; C 2.369 0.426 1.097; H -0.898 -1.216 2.956; H -0.797 -2.126 1.433; H -0.198 -2.834 2.933; H 1.602 -1.140 3.063; H 1.700 -2.043 1.560; H 2.913 0.610 2.031; H 2.340 1.365 0.541; H 2.951 -0.292 0.506; Be -0.066 1.121 1.895; C 0.238 0.932 5.501; C 0.817 1.666 4.297; N -0.117 1.886 3.220; C -1.098 2.894 3.521; H 0.995 0.798 6.277; H -0.595 1.481 5.944; H -0.130 -0.054 5.207; H 1.665 1.089 3.914; H 1.234 2.628 4.637; H -0.628 3.853 3.791; H -1.764 2.623 4.352; H -1.733 3.079 2.652; C 0.214 3.025 -0.474; C -1.154 2.434 -0.214; N -1.087 1.187 0.541; C -2.435 0.693 0.799; H 0.833 2.338 -1.058; H 0.729 3.248 0.465; H 0.131 3.955 -1.037; H -1.667 2.259 -1.169; H -1.768 3.162 0.334; H -2.979 0.508 -0.135; H -2.405 -0.245 1.356; H -3.017 1.411 1.388"}}, {"species": "Be(NEtMe)2", "name": "bis(ethylmethylamido)beryllium", "formula": "C6H16BeN2", "spin": "singlet", "starts_relaxed": {"by the learned potential": 32, "by DFT, until clearly higher": 3}, "in_PBE0-D3(BJ)": {"bonds_to_the_centre": [{"ligand": "NEtMe", "count": 2, "distances_Å": {"Be–N": 1.511}, "bond_order": 0.51, "relaxed_force_constant_N_per_m": 427, "ligand's_intrinsic_charge_e": -0.78}], "angles_degrees": {"N–Be–N": [177]}, "centre's_charge_e": {"intrinsic": 1.55, "Bader": 1.69}, "dipole_moment_D": 0.24, "highest_filled_level_eV": -6.0, "orbital_gap_eV": 5.79, "zero_point_energy_kJ_per_mol": 584.9, "entropy_at_298_K_J_per_mol_K": 451, "strongest_harmonic_infrared_bands_[cm⁻¹,km/mol]": [[1485, 149], [1562, 282], [2955, 165], [2970, 409], [3100, 118]], "atoms_Å": "Be 0.000 0.000 0.000; C 1.696 -0.398 -2.266; C 0.591 0.617 -2.462; N -0.220 0.769 -1.282; C -1.281 1.727 -1.459; H 2.358 -0.103 -1.447; H 1.286 -1.384 -2.030; H 2.303 -0.497 -3.167; H -0.036 0.313 -3.316; H 1.031 1.586 -2.747; H -1.878 1.820 -0.549; H -1.961 1.440 -2.274; H -0.892 2.727 -1.702; C -1.260 -2.507 0.553; C -0.387 -1.968 1.665; N 0.212 -0.705 1.320; C 1.051 -0.184 2.369; H -2.071 -1.812 0.319; H -1.708 -3.462 0.832; H -0.678 -2.666 -0.360; H -0.987 -1.865 2.583; H 0.397 -2.705 1.903; H 1.879 -0.867 2.607; H 1.488 0.775 2.079; H 0.489 -0.023 3.300"}}], "notes_on_the_results": {"remarks": ["The dimer is bridged by 2 NEtMe."]}, "run_times": ["search over shapes, conformers and spins, with the learned potential OrbMol-v2, 2 runs (25 to 50 atoms): 150 to 1,682 s each on 4 vCPUs (AMD EPYC).", "PBE0-D3(BJ) relaxations and vibrations, in the DFT code (50 atoms): 482 s on 32 vCPUs (AMD EPYC).", "single points in four functionals, with PBE0's charges and bond orders, in the DFT code (50 atoms): 233 s on 32 vCPUs (AMD EPYC).", "PBE0-D3(BJ) relaxations and vibrations, in the DFT code (25 atoms): 242 s on 8 vCPUs (AMD EPYC).", "single points in four functionals, with PBE0's charges and bond orders, in the DFT code (25 atoms): 127 s on 8 vCPUs (AMD EPYC)."]}